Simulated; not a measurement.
{"formula": "Cu6As4S9", "space_group": "P1", "property": "self-trapping of a carrier as a small polaron", "of": {"carrier": "hole"}, "method": {"name": "r²SCAN supercell at one k-point, searched from several distortions in PBEsol, with the carrier's self-interaction avoided by taking its energy from an orbital of the distorted, neutral cell and its forces from a run with a twentieth of it", "program": "VASP 6.6.1, with our DFT code for the permittivities", "known_error": "In 34 cases in oxides and halides, of which only three were free holes, it agreed with measurement on whether a carrier traps itself."}, "notes": ["Only a few of the crystal's bonds and sites were distorted, so a trap elsewhere isn't ruled out.", "The remaining notes are on the crystal's structure and ground state.", "r²SCAN puts Cu's and Ag's filled d levels too high, so such a compound's gap is typically 0.6 to 1.1 eV too narrow, and can close."], "structure": {"cell": {"a": 9.078, "b": 9.07, "c": 9.829, "alpha": 90.11, "beta": 107.75, "gamma": 109.44}, "sites": [["Cu", "1a", 0, 0, 0], ["Cu", "1a", 0.0441, 0.3502, 0.8063], ["Cu", "1a", 0.1327, 0.0503, 0.3971], ["Cu", "1a", 0.3369, 0.4508, 0.5994], ["Cu", "1a", 0.378, 0.7764, 0.4043], ["Cu", "1a", 0.4468, 0.143, 0.1904], ["Cu", "1a", 0.4979, 0.4978, 0.9969], ["Cu", "1a", 0.5759, 0.1692, 0.6014], ["Cu", "1a", 0.647, 0.5259, 0.3848], ["Cu", "1a", 0.6911, 0.9051, 0.1918], ["Cu", "1a", 0.8043, 0.5962, 0.8066], ["Cu", "1a", 0.8518, 0.9369, 0.6099], ["As", "1a", 0.091, 0.6983, 0.6134], ["As", "1a", 0.1764, 0.3894, 0.2177], ["As", "1a", 0.2558, 0.7536, 0.999], ["As", "1a", 0.2811, 0.0657, 0.7817], ["As", "1a", 0.5095, 0.8319, 0.7843], ["As", "1a", 0.756, 0.2549, 1.0007], ["As", "1a", 0.8713, 0.2854, 0.3738], ["As", "1a", 0.9286, 0.6106, 0.2052], ["S", "1a", 0.054, 0.1022, 0.8004], ["S", "1a", 0.0816, 0.4387, 0.5982], ["S", "1a", 0.1313, 0.7963, 0.3941], ["S", "1a", 0.2015, 0.1509, 0.2019], ["S", "1a", 0.2493, 0.4914, 1.0094], ["S", "1a", 0.3359, 0.1976, 0.6002], ["S", "1a", 0.4014, 0.5328, 0.3963], ["S", "1a", 0.4363, 0.8856, 0.2058], ["S", "1a", 0.4889, 0.2433, 0.9887], ["S", "1a", 0.549, 0.5988, 0.7955], ["S", "1a", 0.5932, 0.9258, 0.5995], ["S", "1a", 0.6343, 0.2735, 0.4048], ["S", "1a", 0.6999, 0.6543, 0.1972], ["S", "1a", 0.7409, 0.9893, 0.9866], ["S", "1a", 0.7831, 0.3352, 0.7942], ["S", "1a", 0.8367, 0.6815, 0.5946], ["S", "1a", 0.8799, 0.0429, 0.4027], ["S", "1a", 0.9964, 0.7473, 0.0107]], "relaxed_in": "r²SCAN", "starting_structure": "a measured one from the Crystallography Open Database"}, "values": {"trapping_energy_eV": 0.0}, "ground_state": {"method": "r²SCAN", "program": "our DFT code", "energy_above_hull_meV_per_atom": 32, "magnetic_order": "none"}, "notes_on_the_results": {"notes": ["The supercell has 76 atoms, and its images lie 10.5 Å apart. In that cell, at one mean-value k-point, away from Γ, VASP relaxed nine starting distortions with PBEsol, in which none bound the hole, and then the likeliest of them with r²SCAN. In r²SCAN, at that k-point, the undistorted cell's highest filled orbital is 62% on Cu and 35% on S, counting only what lies within spheres about the atoms.", "No self-trapped hole was found. From the likeliest starting structure it spread too far to count as localised in both functionals, even when the forces that it exerts on the atoms were artificially increased. So the trapping energy is given as 0. A large polaron, wider than the cell, isn't ruled out.", "A starting distortion around a single atom was calculated for Cu, S and As. A lower state may have been missed, since the starting structures covered two of the twelve sites of Cu and two of the 18 sites of S."]}, "run_times": {"this_property": ["Our DFT code, r²SCAN single point (38 atoms, 18 k-points): 11 s on 16 vCPUs (AMD EPYC).", "Our DFT code, r²SCAN DFPT permittivity and Born charges with their ground state (38 atoms, 12 k-points): 25 min on 16 vCPUs (AMD EPYC).", "Our DFT code, r²SCAN DFPT Γ-point phonons with their ground state (38 atoms, 12 k-points): 8.3 min on 16 vCPUs (AMD EPYC)."]}}